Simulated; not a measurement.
{"formula": "BaPdF6", "space_group": "R-3m", "property": "band gap under pressure", "method": {"name": "r²SCAN, from cells of slightly less and more volume with the shape and atoms relaxed, at 0 K", "program": "dft", "known_error": "In our tests of r²SCAN on nine mostly stiff crystals without moments, the gap's dE/d ln V was on average 1.0 eV from the measured one and its dE/dP 7 meV per GPa, though a soft crystal's error per GPa can be many times that."}, "notes": ["The remaining notes are on the crystal's structure and ground state.", "In our tests on compounds of Rh, Ir, Pd, Pt or Au with oxygen or a halogen, the gap in r²SCAN was typically 30 to 50% narrower than HSE06's, which may itself be too wide."], "caution": "Some of these results are doubtful; see the notes after them.", "values": {"gap_slope_with_pressure_meV_per_GPa": -0.1, "gap_slope_with_log_volume_eV": 0.01, "least_direct_gap_slope_with_log_volume_eV": -0.38, "hydrostatic_bulk_modulus_GPa": 56.7}, "structure": {"cell": {"a": 7.476, "c": 7.179}, "sites": [["Ba", "3a", 0, 0, 0], ["Pd", "3b", 0, 0, 0.5], ["F", "18h", 0.1167, 0.8833, 0.664]], "relaxed_in": "r²SCAN", "starting_structure": "a calculated one from the Open Quantum Materials Database"}, "ground_state": {"method": "r²SCAN", "program": "dft", "energy_above_hull_meV_per_atom": 0, "band_gap_eV": 2.52, "magnetic_order": "none"}, "notes_on_the_results": {"notes": ["With 2% less and more volume (steps of 0.02 in ln V), and the shape and atoms relaxed, the pressure changes by +1.21 and −1.06 GPa, which is a bulk modulus of 56.7 GPa. Each 1% of volume changes a by 0.37% and c by 0.26%.", "The r²SCAN gap changes by 0 meV when squeezed and by +1 meV when stretched, so dE/d ln V is 0.01 eV and dE/dP is −0.1 meV per GPa.", "The least direct gap changes by +8 meV when squeezed and by −7 meV when stretched, so its dE/d ln V is −0.38 eV and its dE/dP is 6.7 meV per GPa.", "A slope of under 1 eV in the volume is within the method's error, so even its sign is unsure."]}, "run_times": {"this_property": ["r²SCAN relaxation in a fixed cell, 5 runs (8 atoms, 325 k-points): from 14 s to 24 s (both of those: 3 steps) on 4 vCPUs (AMD EPYC), summing to 89 s.", "r²SCAN single point with band energies, 3 runs (8 atoms, 100 k-points, bands at 29 k-points): 7 to 8 s each on 4 vCPUs (AMD EPYC), summing to 22 s.", "Together these used 7.4 vCPU-minutes."]}}